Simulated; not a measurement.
{"formula": "Sr3Cr(BO3)3", "space_group": "R-3", "property": "relaxed structure and formation energy", "method": {"name": "r²SCAN+U (U = 1 eV on Cr)", "program": "dft", "known_error": "On oxides and halides with a U in our tests, it missed measured formation enthalpies by 0.03 eV per atom and volumes by 1% on average. Its competing phases and elements may have used one too. Put on one zero, their energies agreed within 0.13 meV per atom in nine of ten, but about one magnetic run in fifty ended in another state."}, "notes": ["A learned potential took the relaxation's first steps, and DFT finished it. No distortion of lower symmetry was looked for, except any that an order of spins or orbitals brings, so the crystal may be unstable against one.", "The hull is built from a list of measured and predicted phases of these elements, in the same method. Most of those were relaxed by a learned potential and then loosely by DFT, which in a few left the potential's cell as it was.", "The energies of the metals with a U, and of O₂, F₂ and Cl₂, each have a shift that is fitted to measured formation enthalpies.", "A label such as Cr1 counts that element's sites, in the structure's order.", "The formation energy is relative to fcc Sr (ferromagnetic in r²SCAN, unlike the real metal; the moments lower that metal by about 8 meV per Sr atom), Cr's fitted energy, α-rhombohedral B and O₂'s fitted energy.", "Our list of phases has no other structure of this formula, so none was compared.", "In our tests on oxides, the gap in r²SCAN with a U missed measured ones by 0.5 eV on average, and was about as often too wide as too narrow.", "r²SCAN+U can choose the wrong magnetic order, or give one to a crystal that really has none."], "caution": "Some of these results are doubtful; see the notes after them.", "values": {"formation_energy_eV_per_atom": -3.011, "energy_above_hull_meV_per_atom": 0, "band_gap_eV": 3.38, "gap_is_direct": false, "least_direct_gap_eV": 3.4, "density_g_per_cm3": 4.38, "volume_Å3_per_atom": 11.64, "magnetic_order": "ferromagnetic", "kind_of_order_is_decided_in_this_method": false, "net_moment_μB_per_formula_unit": 3.0, "dimensions_of_bonding": 3, "is_polar": false, "nearest_neighbours_Å": {"B–O": 1.36, "Cr–O": 1.98, "Sr–O": 2.52}, "neighbours": {"Sr": "9 O at 2.52 to 2.76 Å [1 more O at 3.41 Å]", "Cr1": "6 O at 2.03 Å [CrO₆ octahedron, angles 87 to 93°]", "Cr2": "6 O at 1.98 Å [CrO₆ octahedron, angles 86 to 94°]", "B": "3 O (1 at 1.36 and 2 at 1.39 Å)", "O1": "1 B at 1.36 Å and 4 Sr at 2.52 to 2.76 Å", "O2": "1 B at 1.39 Å, 1 Cr at 2.03 Å (B–O–Cr 113°) and 2 Sr at 2.55 and 2.75 Å", "O3": "1 B at 1.39 Å, 1 Cr at 1.98 Å (B–O–Cr 134°) and 3 Sr (1 at 2.63, 1 at 2.71 and 1 at 2.76 Å)"}, "shortest_distances_of_other_pairs_Å": {"Sr–B": 2.86, "Sr–Cr": 3.34, "Sr–Sr": 3.78}, "lowest_mixture_of_other_formulas": [{"formula": "Sr3(BO3)2", "space_group": "R-3c", "share_of_atoms": 0.516, "formation_energy_eV_per_atom": -3.178, "structure_is_from": "the Materials Project"}, {"formula": "SrB2O4", "space_group": "P2_1/c", "share_of_atoms": 0.328, "formation_energy_eV_per_atom": -3.008, "structure_is_by_analogy": true}, {"formula": "Cr2O3", "space_group": "R-3c", "share_of_atoms": 0.156, "formation_energy_eV_per_atom": -2.375, "structure_is_from": "the Materials Project"}], "energy_above_that_mixture_meV_per_atom": -15}, "structure": {"cell": {"a": 11.969, "c": 9.011}, "sites": [["Sr", "18f", 0.0391, 0.4722, 0.3049], ["Cr", "3a", 0, 0, 0], ["Cr", "3b", 0, 0, 0.5], ["B", "18f", 0.054, 0.1845, 0.232], ["O", "18f", 0.0101, 0.2639, 0.1842], ["O", "18f", 0.0257, 0.8801, 0.1374], ["O", "18f", 0.0482, 0.1578, 0.3824]], "relaxed_in": "r²SCAN+U (U = 1 eV on Cr)", "before_relaxation": {"source": "a guess, made by putting other elements into another crystal's structure, and relaxing or resizing it with learned potentials", "space_group": "R-3", "cell": {"a": 11.982, "c": 9.017}, "sites": [["Sr", "18f", 0.0396, 0.4728, 0.3049], ["Cr", "3a", 0, 0, 0], ["Cr", "3b", 0, 0, 0.5], ["B", "18f", 0.0536, 0.1843, 0.2317], ["O", "18f", 0.0084, 0.2628, 0.1846], ["O", "18f", 0.0261, 0.8806, 0.1367], ["O", "18f", 0.0497, 0.1582, 0.3823]]}}, "notes_on_the_results": {"notes": ["Through its 9 O, Sr shares faces with 2 Sr and 1 Cr, edges with 5 Sr and 3 B, and corners with 4 Sr, 2 Cr and 3 B. Through its 6 O, Cr1 shares corners with 12 Sr and 6 B. Through its 6 O, Cr2 shares faces with 6 Sr, and corners with 6 B. Through its 3 O, B shares edges with 3 Sr, and corners with 3 Sr and 2 Cr.", "The SrB₂O₄ in the mixture lies 7 meV per atom below a measured form, which is in space group Pbcn (COD 2004652).", "The relaxed crystal is itself among the listed phases, one built by analogy with a form of Sr₃ScB₃O₉.", "The magnetic order is undecided, since the lowest states are too close to rank with confidence.", "Occupations of the d shells' natural orbitals, out of 1 for each spin, with U = 1 eV on Cr: Cr1, majority 0.98 × 3, 0.29 × 2 and minority 0.22 × 2, 0.08, 0.07 × 2; Cr2, majority 0.98 × 3, 0.30 × 2 and minority 0.23 × 2, 0.10 × 2, 0.07.", "The band gap is indirect, from the zone-boundary point k = (0.5, 0.5, 0) to Γ. Both edges of the gap belong to the majority spin. The least direct gap within one spin lies at the zone-boundary point k = (0.5, 0.5, 0). Here k is in the reciprocal axes of the conventional cell."]}, "run_times": {"relaxation_and_ground_state": ["The learned potential PET-OMat, first guess at the structure, which DFT may not use (32 atoms): 13 s on 4 vCPUs (AMD EPYC).", "r²SCAN+U single point, 3 runs (32 atoms, 3×3×3 k-mesh, spin-polarised): from 17 s (light settings) to 24 s on 4 vCPUs (AMD EPYC), summing to 58 s.", "r²SCAN+U single point, 8 runs (spin-polarised): from 9 s (32 atoms, 32 k-points, light settings) to 91 s (64 atoms, 64 k-points) on 16 vCPUs (AMD EPYC), summing to 3.6 min.", "r²SCAN+U relaxation (32 atoms, 3×3×3 k-mesh, spin-polarised, 6 steps): 23 s on 16 vCPUs (AMD EPYC).", "r²SCAN+U single point (32 atoms, 3×3×3 k-mesh, light settings): 87 s on 4 vCPUs (AMD EPYC).", "r²SCAN+U single point with band energies, 2 runs (32 atoms, 128 k-points, spin-polarised): 40 s (bands at 51 k-points) and 47 s (bands at 52 k-points) on 16 vCPUs (AMD EPYC).", "Together these used 98 vCPU-minutes."]}}